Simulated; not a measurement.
{"series": "Guests making the same hops into vacancies of amorphous Ta₅₀N₃₂O₁₈: hop 3, between sites of Ta", "what_changes": "the guest", "about": "These values are gathered from the members' own records, and the series may have further members that aren't given here. A pair of members is compared in the methods that have both. The methods disagree on it if two put it in opposite orders, each by more than any stated margin, and it's otherwise too close to tell if one is within that margin. Signs are counted likewise. A percentage is null where the mean size is within the margin. Agreement between methods doesn't show that they're right.", "quantities": [{"quantity": "the energy of putting the guest on that site, against both elements, in eV", "methods_and_checks": ["Plane-wave PAW DFT, on paths that a learned potential proposed, in cells of 100 to 120 atoms that learned potentials quenched. The other methods are single points on them, and PBEsol's and RPBE's are scaled to their own volumes. This sort of host hasn't been checked. In metallic glasses, changes between guests in the main method's mean activation over the host's own atom missed those in measured activation energies of diffusion by 105% of their size. Sites differ, and one guest's barriers in one host scatter by a median 60% of their mean."], "members": [{"member": "Li", "r²SCAN": -0.94, "PBEsol": -0.63, "RPBE": -0.97}, {"member": "Be", "r²SCAN": -0.56, "PBEsol": -0.4, "RPBE": -0.6}, {"member": "B", "r²SCAN": 1.09, "PBEsol": 1.24, "RPBE": 0.86}, {"member": "Na", "note": "With no vacancy beside it, the guest slid 1.7 Å off the site.", "r²SCAN": 0.58, "PBEsol": 1.03, "RPBE": 0.74}, {"member": "Mg", "r²SCAN": -0.52, "PBEsol": -0.23, "RPBE": -0.43}, {"member": "Al", "r²SCAN": -0.68, "PBEsol": -0.51, "RPBE": -0.59}, {"member": "Si", "r²SCAN": 0.75, "PBEsol": 0.71, "RPBE": 0.78}, {"member": "P", "r²SCAN": 1.69, "PBEsol": 1.63, "RPBE": 1.47}, {"member": "K", "note": "With no vacancy beside it, the guest slid 1.9 Å off the site.", "r²SCAN": 2.92, "PBEsol": 3.15, "RPBE": 3.19}, {"member": "Ti", "r²SCAN": -1.52, "PBEsol": -1.43, "RPBE": -1.42}, {"member": "V", "r²SCAN": -0.83, "PBEsol": -0.53, "RPBE": -0.65}, {"member": "Cr"}, {"member": "Mn"}, {"member": "Fe"}, {"member": "Co"}, {"member": "Ni"}, {"member": "Cu", "r²SCAN": 0.67, "PBEsol": 0.81, "RPBE": 0.54}, {"member": "Zn", "r²SCAN": 0.6, "PBEsol": 0.76, "RPBE": 0.57}, {"member": "Ga", "r²SCAN": 0.89, "PBEsol": 0.91, "RPBE": 0.83}, {"member": "Ge", "r²SCAN": 2.17, "PBEsol": 1.92, "RPBE": 1.93}, {"member": "Y", "note": "With no vacancy beside it, the guest slid 1.5 Å off the site.", "r²SCAN": -0.83, "PBEsol": -0.75, "RPBE": -0.74}, {"member": "Zr", "r²SCAN": -0.72, "RPBE": -0.69}, {"member": "Nb", "r²SCAN": -0.11, "PBEsol": -0.09, "RPBE": -0.12}, {"member": "Mo", "r²SCAN": 0.68, "PBEsol": 0.65, "RPBE": 0.55}, {"member": "Ru", "r²SCAN": 0.57, "PBEsol": 0.67, "RPBE": 0.52}, {"member": "Rh", "r²SCAN": 0.63, "PBEsol": 0.67, "RPBE": 0.52}, {"member": "Pd", "r²SCAN": 1.23, "PBEsol": 1.19, "RPBE": 0.96}, {"member": "Ag", "r²SCAN": 2.21, "PBEsol": 2.18, "RPBE": 1.99}, {"member": "In", "r²SCAN": 2.35, "PBEsol": 2.41, "RPBE": 2.4}, {"member": "Sn", "r²SCAN": 3.03, "PBEsol": 2.94, "RPBE": 2.91}, {"member": "Sb", "r²SCAN": 4.31, "PBEsol": 3.99, "RPBE": 3.95}, {"member": "La", "note": "With no vacancy beside it, the guest slid 1.7 Å off the site.", "r²SCAN": 0.97, "PBEsol": 0.87, "RPBE": 0.82}, {"member": "Hf", "r²SCAN": -0.81, "PBEsol": -0.67, "RPBE": -0.68}, {"member": "Re", "r²SCAN": 1.15, "PBEsol": 1.15, "RPBE": 1.07}, {"member": "Ir", "r²SCAN": 1.16, "PBEsol": 1.17, "RPBE": 1.03}, {"member": "Pt", "PBEsol": 1.41, "RPBE": 1.01}, {"member": "Au", "r²SCAN": 2.14, "PBEsol": 2.08, "RPBE": 1.83}, {"member": "Bi", "note": "With no vacancy beside it, the guest slid 1.9 Å off the site.", "r²SCAN": 4.55, "PBEsol": 4.45, "RPBE": 4.24}]}, {"quantity": "the guest's binding to the vacancy, positive where they attract, in eV", "methods_and_checks": ["Plane-wave PAW DFT, on paths that a learned potential proposed, in cells of 100 to 120 atoms that learned potentials quenched. The other methods are single points on them, and PBEsol's and RPBE's are scaled to their own volumes. This sort of host hasn't been checked. In metallic glasses, changes between guests in the main method's mean activation over the host's own atom missed those in measured activation energies of diffusion by 105% of their size. Sites differ, and one guest's barriers in one host scatter by a median 60% of their mean."], "members": [{"member": "Li", "r²SCAN": -0.99, "PBEsol": -0.83, "RPBE": -0.84}, {"member": "Be", "note": "The guest's places with and without the vacancy are 1.1 Å apart, so the difference between two sites might count as binding."}, {"member": "B", "note": "The guest's places with and without the vacancy are 1.4 Å apart, so the difference between two sites might count as binding."}, {"member": "Na", "note": "The guest's places with and without the vacancy are 2.5 Å apart, so the difference between two sites would count as binding."}, {"member": "Mg", "r²SCAN": -0.33, "PBEsol": -0.23, "RPBE": -0.27}, {"member": "Al", "r²SCAN": -0.07, "PBEsol": 0.01, "RPBE": -0.03}, {"member": "Si", "note": "The guest's places with and without the vacancy are 1.3 Å apart, so the difference between two sites might count as binding."}, {"member": "P", "r²SCAN": -0.06, "PBEsol": 0.41, "RPBE": -0.14}, {"member": "K", "note": "The guest's places with and without the vacancy are 2.3 Å apart, so the difference between two sites would count as binding."}, {"member": "Ti", "r²SCAN": -0.27, "PBEsol": -0.26, "RPBE": -0.26}, {"member": "V", "r²SCAN": -0.84, "PBEsol": -0.71, "RPBE": -0.74}, {"member": "Cr"}, {"member": "Mn"}, {"member": "Fe"}, {"member": "Co"}, {"member": "Ni"}, {"member": "Cu", "note": "The guest's places with and without the vacancy are 1.5 Å apart, so the difference between two sites might count as binding."}, {"member": "Zn", "note": "The guest's places with and without the vacancy are 1.3 Å apart, so the difference between two sites might count as binding."}, {"member": "Ga", "note": "The guest's places with and without the vacancy are 1.1 Å apart, so the difference between two sites might count as binding."}, {"member": "Ge", "note": "The guest's places with and without the vacancy are 1.0 Å apart, so the difference between two sites might count as binding."}, {"member": "Y", "note": "The guest's places with and without the vacancy are 1.5 Å apart, so the difference between two sites might count as binding."}, {"member": "Zr", "r²SCAN": 0.44, "PBEsol": 0.34, "RPBE": 0.29}, {"member": "Nb", "r²SCAN": -0.19, "PBEsol": -0.17, "RPBE": -0.19}, {"member": "Mo", "r²SCAN": -0.95, "PBEsol": -0.81, "RPBE": -0.88}, {"member": "Ru", "note": "Its record lists a doubt.", "r²SCAN": -1.48, "PBEsol": -1.32, "RPBE": -1.27}, {"member": "Rh", "r²SCAN": -1.07, "PBEsol": -0.91, "RPBE": -0.89}, {"member": "Pd", "note": "The guest's places with and without the vacancy are 1.7 Å apart, so the difference between two sites might count as binding."}, {"member": "Ag", "note": "The guest's places with and without the vacancy are 1.7 Å apart, so the difference between two sites might count as binding."}, {"member": "In", "note": "The guest's places with and without the vacancy are 1.4 Å apart, so the difference between two sites might count as binding."}, {"member": "Sn", "note": "The guest's places with and without the vacancy are 1.2 Å apart, so the difference between two sites might count as binding."}, {"member": "Sb", "note": "The guest's places with and without the vacancy are 1.2 Å apart, so the difference between two sites might count as binding."}, {"member": "La", "note": "The guest's places with and without the vacancy are 2.4 Å apart, so the difference between two sites would count as binding."}, {"member": "Hf", "r²SCAN": 0.35, "PBEsol": 0.27, "RPBE": 0.26}, {"member": "Re", "note": "The guest's places with and without the vacancy are 1.1 Å apart, so the difference between two sites might count as binding."}, {"member": "Ir", "r²SCAN": -1.03, "PBEsol": -0.84, "RPBE": -0.84}, {"member": "Pt", "note": "The guest's places with and without the vacancy are 1.7 Å apart, so the difference between two sites might count as binding."}, {"member": "Au", "note": "The guest's places with and without the vacancy are 1.8 Å apart, so the difference between two sites might count as binding."}, {"member": "Bi", "note": "The guest's places with and without the vacancy are 2.3 Å apart, so the difference between two sites would count as binding."}]}, {"quantity": "the hop's barrier, in eV", "methods_and_checks": ["Plane-wave PAW DFT, on paths that a learned potential proposed, in cells of 100 to 120 atoms that learned potentials quenched. The other methods are single points on them, and PBEsol's and RPBE's are scaled to their own volumes. This sort of host hasn't been checked. In metallic glasses, changes between guests in the main method's mean activation over the host's own atom missed those in measured activation energies of diffusion by 105% of their size. Sites differ, and one guest's barriers in one host scatter by a median 60% of their mean."], "members": [{"member": "Li", "r²SCAN": 0.13, "PBEsol": 0.14, "RPBE": 0.11}, {"member": "Be", "note": "Its record lists a doubt.", "r²SCAN": 0.72, "PBEsol": 0.75, "RPBE": 0.68}, {"member": "B", "note": "From both sites the guest relaxed to within 1 Å of one place, so it makes no hop between them."}, {"member": "Na", "note": "From both sites the guest relaxed to within 1 Å of one place, so it makes no hop between them."}, {"member": "Mg", "r²SCAN": 0.12, "PBEsol": 0.11, "RPBE": 0.1}, {"member": "Al", "r²SCAN": 0.52, "PBEsol": 0.44, "RPBE": 0.45}, {"member": "Si", "r²SCAN": 0.95, "PBEsol": 0.88, "RPBE": 0.84}, {"member": "P", "note": "From both sites the guest relaxed to within 1 Å of one place, so it makes no hop between them."}, {"member": "K", "note": "From both sites the guest relaxed to within 1 Å of one place, so it makes no hop between them."}, {"member": "Ti", "r²SCAN": 0.65, "PBEsol": 0.6, "RPBE": 0.65}, {"member": "V", "r²SCAN": 0.43, "PBEsol": 0.78, "RPBE": 0.63}, {"member": "Cr"}, {"member": "Mn"}, {"member": "Fe"}, {"member": "Co"}, {"member": "Ni"}, {"member": "Cu", "note": "From both sites the guest relaxed to within 1 Å of one place, so it makes no hop between them."}, {"member": "Zn", "note": "From both sites the guest relaxed to within 1 Å of one place, so it makes no hop between them."}, {"member": "Ga", "note": "From both sites the guest relaxed to within 1 Å of one place, so it makes no hop between them."}, {"member": "Ge", "note": "From both sites the guest relaxed to within 1 Å of one place, so it makes no hop between them."}, {"member": "Y", "note": "The guest hardly rests at its start, as its path rises by under 0.05 eV, on the band or in the single points."}, {"member": "Zr", "r²SCAN": 0.34, "PBEsol": 0.19, "RPBE": 0.27}, {"member": "Nb", "r²SCAN": 0.66, "PBEsol": 0.58, "RPBE": 0.68}, {"member": "Mo", "r²SCAN": 0.66, "PBEsol": 0.57, "RPBE": 0.71}, {"member": "Ru", "note": "Its record lists a doubt.", "r²SCAN": 0.72, "PBEsol": 1.0, "RPBE": 0.86}, {"member": "Rh", "note": "From both sites the guest relaxed to within 1 Å of one place, so it makes no hop between them."}, {"member": "Pd", "note": "From both sites the guest relaxed to within 1 Å of one place, so it makes no hop between them."}, {"member": "Ag", "note": "From both sites the guest relaxed to within 1 Å of one place, so it makes no hop between them."}, {"member": "In", "note": "From both sites the guest relaxed to within 1 Å of one place, so it makes no hop between them."}, {"member": "Sn", "note": "From both sites the guest relaxed to within 1 Å of one place, so it makes no hop between them."}, {"member": "Sb", "note": "From both sites the guest relaxed to within 1 Å of one place, so it makes no hop between them."}, {"member": "La", "note": "From both sites the guest relaxed to within 1 Å of one place, so it makes no hop between them."}, {"member": "Hf", "r²SCAN": 0.32, "PBEsol": 0.14, "RPBE": 0.24}, {"member": "Ta", "r²SCAN": 0.73, "PBEsol": 0.62, "RPBE": 0.75}, {"member": "Re", "r²SCAN": 0.97, "PBEsol": 0.83, "RPBE": 0.96}, {"member": "Ir", "note": "From both sites the guest relaxed to within 1 Å of one place, so it makes no hop between them."}, {"member": "Pt", "note": "From both sites the guest relaxed to within 1 Å of one place, so it makes no hop between them."}, {"member": "Au", "note": "From both sites the guest relaxed to within 1 Å of one place, so it makes no hop between them."}, {"member": "Bi", "note": "From both sites the guest relaxed to within 1 Å of one place, so it makes no hop between them."}]}, {"quantity": "the energy of forming the vacancy beside the guest and making the hop, over that for the host's own atom, in eV", "methods_and_checks": ["Plane-wave PAW DFT, on paths that a learned potential proposed, in cells of 100 to 120 atoms that learned potentials quenched. The other methods are single points on them, and PBEsol's and RPBE's are scaled to their own volumes. This sort of host hasn't been checked. In metallic glasses, changes between guests in the main method's mean activation over the host's own atom missed those in measured activation energies of diffusion by 105% of their size. Sites differ, and one guest's barriers in one host scatter by a median 60% of their mean."], "members": [{"member": "Li", "r²SCAN": 0.38, "PBEsol": 0.35, "RPBE": 0.21}, {"member": "Be", "note": "The guest's places with and without the vacancy are 1.1 Å apart, so the difference between two sites might count as binding."}, {"member": "B", "note": "From both sites the guest relaxed to within 1 Å of one place, so it makes no hop between them."}, {"member": "Na", "note": "From both sites the guest relaxed to within 1 Å of one place, so it makes no hop between them."}, {"member": "Mg", "r²SCAN": -0.28, "PBEsol": -0.28, "RPBE": -0.38}, {"member": "Al", "r²SCAN": -0.15, "PBEsol": -0.19, "RPBE": -0.26}, {"member": "Si", "note": "The guest's places with and without the vacancy are 1.3 Å apart, so the difference between two sites might count as binding."}, {"member": "P", "note": "From both sites the guest relaxed to within 1 Å of one place, so it makes no hop between them."}, {"member": "K", "note": "From both sites the guest relaxed to within 1 Å of one place, so it makes no hop between them."}, {"member": "Ti", "r²SCAN": 0.19, "PBEsol": 0.23, "RPBE": 0.16}, {"member": "V", "r²SCAN": 0.53, "PBEsol": 0.86, "RPBE": 0.63}, {"member": "Cr"}, {"member": "Mn"}, {"member": "Fe"}, {"member": "Co"}, {"member": "Ni"}, {"member": "Cu", "note": "From both sites the guest relaxed to within 1 Å of one place, so it makes no hop between them."}, {"member": "Zn", "note": "From both sites the guest relaxed to within 1 Å of one place, so it makes no hop between them."}, {"member": "Ga", "note": "From both sites the guest relaxed to within 1 Å of one place, so it makes no hop between them."}, {"member": "Ge", "note": "From both sites the guest relaxed to within 1 Å of one place, so it makes no hop between them."}, {"member": "Y", "note": "The guest hardly rests at its start, as its path rises by under 0.05 eV, on the band or in the single points."}, {"member": "Zr", "r²SCAN": -0.83, "PBEsol": -0.78, "RPBE": -0.77}, {"member": "Nb", "r²SCAN": 0.12, "PBEsol": 0.13, "RPBE": 0.13}, {"member": "Mo", "r²SCAN": 0.88, "PBEsol": 0.76, "RPBE": 0.84}, {"member": "Ru", "note": "Its record lists a doubt.", "r²SCAN": 1.47, "PBEsol": 1.7, "RPBE": 1.38}, {"member": "Rh", "note": "From both sites the guest relaxed to within 1 Å of one place, so it makes no hop between them."}, {"member": "Pd", "note": "From both sites the guest relaxed to within 1 Å of one place, so it makes no hop between them."}, {"member": "Ag", "note": "From both sites the guest relaxed to within 1 Å of one place, so it makes no hop between them."}, {"member": "In", "note": "From both sites the guest relaxed to within 1 Å of one place, so it makes no hop between them."}, {"member": "Sn", "note": "From both sites the guest relaxed to within 1 Å of one place, so it makes no hop between them."}, {"member": "Sb", "note": "From both sites the guest relaxed to within 1 Å of one place, so it makes no hop between them."}, {"member": "La", "note": "From both sites the guest relaxed to within 1 Å of one place, so it makes no hop between them."}, {"member": "Hf", "r²SCAN": -0.76, "PBEsol": -0.75, "RPBE": -0.76}, {"member": "Re", "note": "The guest's places with and without the vacancy are 1.1 Å apart, so the difference between two sites might count as binding."}, {"member": "Ir", "note": "From both sites the guest relaxed to within 1 Å of one place, so it makes no hop between them."}, {"member": "Pt", "note": "From both sites the guest relaxed to within 1 Å of one place, so it makes no hop between them."}, {"member": "Au", "note": "From both sites the guest relaxed to within 1 Å of one place, so it makes no hop between them."}, {"member": "Bi", "note": "From both sites the guest relaxed to within 1 Å of one place, so it makes no hop between them."}]}]}